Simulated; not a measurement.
{"series": "On the fivefold site of the (01-12) face of a trifluoride of corner-sharing octahedra, AlH(CH₃)₂ hands one H to a metal atom, and leaves with one of the surface's halogen atoms", "what_changes": "the compound", "about": "These values are gathered from the members' own records, and the series may have further members that aren't given here. A pair of members is compared in the methods that have both. The methods disagree on it if two put it in opposite orders, each by more than any stated margin, and it's otherwise too close to tell if one is within that margin. Signs are counted likewise. A percentage is null where the mean size is within the margin. Agreement between methods doesn't show that they're right.", "quantities": [{"quantity": "the adsorption energy, in eV", "methods_and_checks": ["A model of a step in thermal atomic layer etching. Materials and reagents are varied systematically, so this pair needn't be a known or workable etch. A star marks what is bound to the surface. Each gas is the one written molecule, though some would condense or form dimers, as those of Al and Ga do strongly. Plane-wave PAW DFT on slabs in the DFT code, with no zero-point terms. A learned potential proposed the structures, r²SCAN+rVV10 converged them, and any other method is a single point on those. This sort missed our check against the temperatures at which chlorosilanes begin to exchange Cl for F on fluoride powders, which tests only an order. Over 14 cases, the path's highest point over the free reagent in r²SCAN+rVV10 put 16 of 22 like pairs (73%) in the measured order, where the mark was 75% and chance gives 50%. No other reagent or sort of surface was tested. Si(CH₃)₄, which doesn't react, lay above SiCl₄ on 5 of the 5 fluorides that have both values, where the mark was 5 of 6. No single step's measured barrier was found. RPBE has no dispersion term, so can put a state that dispersion binds, as it does a large adsorbed molecule, far too high. The methods' agreement is therefore also counted without it. A search with twice the effort and another seed led DFT to a highest saddle or a product over 0.1 eV lower in 8 of 28 repeated cases (by up to 1.19 eV), and to another sort of outcome in 3. On bare oxides alone, it found a lower one in 4 of 7. "], "members": [{"member": "AlF₃", "note": "F* + AlH(CH₃)₂ → H* + AlF(CH₃)₂. The gas is bound as an adduct, by its Al to the surface's F. Its own record lists a doubt.", "r²SCAN+rVV10": -2.55, "HSE06-D3(BJ)": -2.47, "rev-vdW-DF2": -2.27, "RPBE": -1.5, "ωB97M-V": -2.44}, {"member": "GaF₃", "note": "F* + AlH(CH₃)₂ → H* + AlF(CH₃)₂. The gas is bound as an adduct, by its Al to the surface's F. Its own record lists a doubt. Its path starts with one bond already parted, for which no saddle was located.", "r²SCAN+rVV10": -2.86, "HSE06-D3(BJ)": -2.73, "rev-vdW-DF2": -2.57, "RPBE": -1.75, "ωB97M-V": -2.75}], "agreement": {"margin": 0.03, "all methods but RPBE": {"on_each_member's_sign": {"agree": 2, "disagree": 0}, "on_each_pair's_order": {"agree": 1, "disagree": 0}}, "all methods": {"on_each_member's_sign": {"agree": 2, "disagree": 0}, "on_each_pair's_order": {"agree": 1, "disagree": 0}}, "HSE06-D3(BJ) against r²SCAN+rVV10": {"on_each_member's_sign": {"agree": 2, "disagree": 0}, "on_each_pair's_order": {"agree": 1, "disagree": 0}, "mean_difference": 0.105, "mean_absolute_difference_as_percent_of_the_mean_size": 3.9, "mean_absolute_difference_in_changes_between_members_as_percent_of_their_mean_size": 16.1}, "rev-vdW-DF2 against r²SCAN+rVV10": {"on_each_member's_sign": {"agree": 2, "disagree": 0}, "on_each_pair's_order": {"agree": 1, "disagree": 0}, "mean_difference": 0.285, "mean_absolute_difference_as_percent_of_the_mean_size": 10.5, "mean_absolute_difference_in_changes_between_members_as_percent_of_their_mean_size": 3.2}, "ωB97M-V against r²SCAN+rVV10": {"on_each_member's_sign": {"agree": 2, "disagree": 0}, "on_each_pair's_order": {"agree": 1, "disagree": 0}, "mean_difference": 0.11, "mean_absolute_difference_as_percent_of_the_mean_size": 4.1, "mean_absolute_difference_in_changes_between_members_as_percent_of_their_mean_size": 0.0}, "RPBE against r²SCAN+rVV10": {"on_each_member's_sign": {"agree": 2, "disagree": 0}, "on_each_pair's_order": {"agree": 1, "disagree": 0}, "mean_difference": 1.08, "mean_absolute_difference_as_percent_of_the_mean_size": 39.9, "mean_absolute_difference_in_changes_between_members_as_percent_of_their_mean_size": 19.4}}}, {"quantity": "the reaction energy, in eV", "methods_and_checks": ["A model of a step in thermal atomic layer etching. Materials and reagents are varied systematically, so this pair needn't be a known or workable etch. A star marks what is bound to the surface. Each gas is the one written molecule, though some would condense or form dimers, as those of Al and Ga do strongly. Plane-wave PAW DFT on slabs in the DFT code, with no zero-point terms. A learned potential proposed the structures, r²SCAN+rVV10 converged them, and any other method is a single point on those. This sort missed our check against the temperatures at which chlorosilanes begin to exchange Cl for F on fluoride powders, which tests only an order. Over 14 cases, the path's highest point over the free reagent in r²SCAN+rVV10 put 16 of 22 like pairs (73%) in the measured order, where the mark was 75% and chance gives 50%. No other reagent or sort of surface was tested. Si(CH₃)₄, which doesn't react, lay above SiCl₄ on 5 of the 5 fluorides that have both values, where the mark was 5 of 6. No single step's measured barrier was found. RPBE has no dispersion term, so can put a state that dispersion binds, as it does a large adsorbed molecule, far too high. The methods' agreement is therefore also counted without it. A search with twice the effort and another seed led DFT to a highest saddle or a product over 0.1 eV lower in 8 of 28 repeated cases (by up to 1.19 eV), and to another sort of outcome in 3. On bare oxides alone, it found a lower one in 4 of 7. "], "members": [{"member": "AlF₃", "note": "F* + AlH(CH₃)₂ → H* + AlF(CH₃)₂. Its own record lists a doubt.", "r²SCAN+rVV10": 0.42, "HSE06-D3(BJ)": 0.32, "rev-vdW-DF2": 0.25, "RPBE": 0.07, "ωB97M-V": 0.41}, {"member": "GaF₃", "note": "F* + AlH(CH₃)₂ → H* + AlF(CH₃)₂. Its own record lists a doubt.", "r²SCAN+rVV10": -0.6, "HSE06-D3(BJ)": -0.69, "rev-vdW-DF2": -0.81, "RPBE": -0.96, "ωB97M-V": -0.59}], "agreement": {"margin": 0.03, "all methods but RPBE": {"on_each_member's_sign": {"agree": 2, "disagree": 0}, "on_each_pair's_order": {"agree": 1, "disagree": 0}}, "all methods": {"on_each_member's_sign": {"agree": 2, "disagree": 0}, "on_each_pair's_order": {"agree": 1, "disagree": 0}}, "HSE06-D3(BJ) against r²SCAN+rVV10": {"on_each_member's_sign": {"agree": 2, "disagree": 0}, "on_each_pair's_order": {"agree": 1, "disagree": 0}, "mean_difference": -0.095, "mean_absolute_difference_as_percent_of_the_mean_size": 18.6, "mean_absolute_difference_in_changes_between_members_as_percent_of_their_mean_size": 1.0}, "rev-vdW-DF2 against r²SCAN+rVV10": {"on_each_member's_sign": {"agree": 2, "disagree": 0}, "on_each_pair's_order": {"agree": 1, "disagree": 0}, "mean_difference": -0.19, "mean_absolute_difference_as_percent_of_the_mean_size": 37.3, "mean_absolute_difference_in_changes_between_members_as_percent_of_their_mean_size": 3.9}, "ωB97M-V against r²SCAN+rVV10": {"on_each_member's_sign": {"agree": 2, "disagree": 0}, "on_each_pair's_order": {"agree": 1, "disagree": 0}, "mean_difference": 0.0, "mean_absolute_difference_as_percent_of_the_mean_size": 2.0, "mean_absolute_difference_in_changes_between_members_as_percent_of_their_mean_size": 2.0}, "RPBE against r²SCAN+rVV10": {"on_each_member's_sign": {"agree": 2, "disagree": 0}, "on_each_pair's_order": {"agree": 1, "disagree": 0}, "mean_difference": -0.355, "mean_absolute_difference_as_percent_of_the_mean_size": 69.6, "mean_absolute_difference_in_changes_between_members_as_percent_of_their_mean_size": 1.0}}}]}